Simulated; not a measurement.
{"series": "Ions by the loss of NEt2 from M(NEt2), in the gas", "what_changes": "the central atom, M", "about": "These values are gathered from the members' own records, and the series may have further members that aren't given here. A pair of members is compared in the methods that have both. The methods disagree on it if two put it in opposite orders, each by more than any stated margin, and it's otherwise too close to tell if one is within that margin. Signs are counted likewise. A percentage is null where the mean size is within the margin. Agreement between methods doesn't show that they're right.", "quantities": [{"quantity": "the threshold at 0 K of dissociative attachment, with the electron on what is lost, in eV", "methods_and_checks": ["A threshold is the least energy that an electron has to bring for the parts at rest, with no barrier or resonance calculated, and a negative one means that the step gives out energy. Single points in PySCF, in a triple-zeta basis with diffuse functions (quadruple zeta for CCSD(T)), on ωB97X-D3(BJ) structures, with a shared spin–orbit shift and, unless the value is vertical, zero-point energy. A member may never have been made. Each ion has the lowest form that any start reached. Other isomers weren't searched for, and may lie lower. Thresholds of attachment aren't checked against measurements."], "members": [{"member": "e⁻ + Ti(NEt2) → Ti + NEt2⁻", "note": "The methods disagree on the spin of Ti: the quintet is lower in r²SCAN-D4, by up to 0.37 eV. The relaxed Ti is taken as the triplet in every method. The doublet of Ti(NEt2) lies too close to its quartet to be sure of its spin. Its own record has more doubts.", "ωB97M-V": 2.0, "PBE0-D3(BJ)": 2.5, "r²SCAN-D4": 2.88, "B2GP-PLYP-D3(BJ)": 2.06, "CCSD(T)": 2.12}, {"member": "e⁻ + Zr(NEt2) → Zr + NEt2⁻", "note": "The methods disagree on the spin of Zr(NEt2): the quartet is lower in PBE0-D3(BJ) and r²SCAN-D4, by up to 0.11 eV. The relaxed Zr(NEt2) is taken as the doublet in every method. One determinant may give only part of the spin–orbit lowering of the free Zr, so thresholds that produce it may be too high.", "ωB97M-V": 2.71, "PBE0-D3(BJ)": 2.88, "r²SCAN-D4": 2.76, "B2GP-PLYP-D3(BJ)": 2.84, "CCSD(T)": 2.87}, {"member": "e⁻ + Hf(NEt2) → Hf + NEt2⁻", "note": "One determinant may give only part of the spin–orbit lowering of the free Hf, so thresholds that produce it may be too high.", "ωB97M-V": 3.16, "PBE0-D3(BJ)": 3.26, "r²SCAN-D4": 3.2, "B2GP-PLYP-D3(BJ)": 3.34, "CCSD(T)": 3.26}, {"member": "e⁻ + Nb(NEt2) → Nb + NEt2⁻", "ωB97M-V": 2.63, "PBE0-D3(BJ)": 2.75, "r²SCAN-D4": 2.69, "B2GP-PLYP-D3(BJ)": 2.89, "CCSD(T)": 2.82}, {"member": "e⁻ + Ta(NEt2) → Ta + NEt2⁻", "note": "In the reference determinant of B2GP-PLYP-D3(BJ), Ta(NEt2) is a mixture of spins (⟨S²⟩ is 2.19, against 2.00 for a pure triplet), which makes B2GP-PLYP-D3(BJ) less sure. One determinant may give only part of the spin–orbit lowering of the free Ta, so thresholds that produce it may be too high.", "ωB97M-V": 2.69, "PBE0-D3(BJ)": 2.95, "r²SCAN-D4": 3.05, "B2GP-PLYP-D3(BJ)": 2.92, "CCSD(T)": 2.8}, {"member": "e⁻ + Cu(NEt2) → Cu + NEt2⁻", "ωB97M-V": 1.31, "PBE0-D3(BJ)": 1.22, "r²SCAN-D4": 1.4, "B2GP-PLYP-D3(BJ)": 1.36, "CCSD(T)": 1.51}, {"member": "e⁻ + Zn(NEt2) → Zn + NEt2⁻", "ωB97M-V": -0.27, "PBE0-D3(BJ)": -0.16, "r²SCAN-D4": -0.09, "B2GP-PLYP-D3(BJ)": -0.17, "CCSD(T)": -0.09}, {"member": "e⁻ + Al(NEt2) → Al + NEt2⁻", "ωB97M-V": 3.08, "PBE0-D3(BJ)": 2.97, "r²SCAN-D4": 2.88, "B2GP-PLYP-D3(BJ)": 3.04, "CCSD(T)": 3.0}, {"member": "e⁻ + Ga(NEt2) → Ga + NEt2⁻", "ωB97M-V": 2.38, "PBE0-D3(BJ)": 2.41, "r²SCAN-D4": 2.37, "B2GP-PLYP-D3(BJ)": 2.52, "CCSD(T)": 2.44}, {"member": "e⁻ + Si(NEt2) → Si + NEt2⁻", "ωB97M-V": 3.22, "PBE0-D3(BJ)": 3.23, "r²SCAN-D4": 3.14, "B2GP-PLYP-D3(BJ)": 3.22, "CCSD(T)": 3.17}], "agreement": {"margin": 0.05, "all methods": {"on_each_member's_sign": {"agree": 10, "disagree": 0}, "on_each_pair's_order": {"agree": 36, "disagree": 6, "too_close_to_tell": 3}}, "PBE0-D3(BJ) against ωB97M-V": {"on_each_member's_sign": {"agree": 10, "disagree": 0}, "on_each_pair's_order": {"agree": 41, "disagree": 1, "too_close_to_tell": 3}, "mean_difference": 0.11, "mean_absolute_difference_as_percent_of_the_mean_size": 6.4, "mean_absolute_difference_in_changes_between_members_as_percent_of_their_mean_size": 17.8}, "r²SCAN-D4 against ωB97M-V": {"on_each_member's_sign": {"agree": 10, "disagree": 0}, "on_each_pair's_order": {"agree": 38, "disagree": 5, "too_close_to_tell": 2}, "mean_difference": 0.137, "mean_absolute_difference_as_percent_of_the_mean_size": 8.3, "mean_absolute_difference_in_changes_between_members_as_percent_of_their_mean_size": 27.4}, "B2GP-PLYP-D3(BJ) against ωB97M-V": {"on_each_member's_sign": {"agree": 10, "disagree": 0}, "on_each_pair's_order": {"agree": 41, "disagree": 1, "too_close_to_tell": 3}, "mean_difference": 0.111, "mean_absolute_difference_as_percent_of_the_mean_size": 5.1, "mean_absolute_difference_in_changes_between_members_as_percent_of_their_mean_size": 10.3}, "CCSD(T) against ωB97M-V": {"on_each_member's_sign": {"agree": 10, "disagree": 0}, "on_each_pair's_order": {"agree": 41, "disagree": 1, "too_close_to_tell": 3}, "mean_difference": 0.099, "mean_absolute_difference_as_percent_of_the_mean_size": 5.3, "mean_absolute_difference_in_changes_between_members_as_percent_of_their_mean_size": 9.8}}}, {"quantity": "the threshold at 0 K of dissociative ionisation, in eV", "methods_and_checks": ["A threshold is the least energy that an electron has to bring for the parts at rest, with no barrier or resonance calculated, and a negative one means that the step gives out energy. Single points in PySCF, in a triple-zeta basis with diffuse functions (quadruple zeta for CCSD(T)), on ωB97X-D3(BJ) structures, with a shared spin–orbit shift and, unless the value is vertical, zero-point energy. A member may never have been made. Each ion has the lowest form that any start reached. Other isomers weren't searched for, and may lie lower. The check that follows covers only the members that are marked as within it. On 16 measured thresholds of dissociative ionisation (of halomethanes, three hydrides and three carbonyls), ωB97M-V is off by a mean of 0.25 eV (2.1%), which passes the limit of 3% that was set beforehand, as do its trends."], "members": [{"member": "e⁻ + Ti(NEt2) → Ti⁺ + NEt2 + 2 e⁻", "note": "ωB97M-V is 0.68 eV from CCSD(T) for this value, so the main value is unsure. The doublet of Ti(NEt2) lies too close to its quartet to be sure of its spin. Its own record has more doubts.", "ωB97M-V": 9.26, "PBE0-D3(BJ)": 9.5, "r²SCAN-D4": 9.59, "B2GP-PLYP-D3(BJ)": 9.55, "CCSD(T)": 9.93}, {"member": "e⁻ + Zr(NEt2) → Zr⁺ + NEt2 + 2 e⁻", "note": "The methods disagree on the spin of Zr(NEt2): the quartet is lower in PBE0-D3(BJ) and r²SCAN-D4, by up to 0.11 eV. The relaxed Zr(NEt2) is taken as the doublet in every method. One determinant may give only part of the spin–orbit lowering of the free Zr⁺, so thresholds that produce it may be too high.", "ωB97M-V": 9.93, "PBE0-D3(BJ)": 9.78, "r²SCAN-D4": 9.72, "B2GP-PLYP-D3(BJ)": 10.03, "CCSD(T)": 10.23}, {"member": "e⁻ + Hf(NEt2) → Hf⁺ + NEt2 + 2 e⁻", "note": "In ωB97M-V, Hf⁺ is a mixture of spins (⟨S²⟩ is 0.91, against 0.75 for a pure doublet), and no energy is corrected for that. One determinant may give only part of the spin–orbit lowering of the free Hf⁺, so thresholds that produce it may be too high.", "ωB97M-V": 10.28, "PBE0-D3(BJ)": 10.42, "r²SCAN-D4": 10.35, "B2GP-PLYP-D3(BJ)": 10.51, "CCSD(T)": 10.42}, {"member": "e⁻ + Nb(NEt2) → Nb⁺ + NEt2 + 2 e⁻", "note": "ωB97M-V is 0.44 eV from CCSD(T) for this value, so the main value is unsure. One determinant may give only part of the spin–orbit lowering of the free Nb⁺, so thresholds that produce it may be too high.", "ωB97M-V": 9.87, "PBE0-D3(BJ)": 10.2, "r²SCAN-D4": 10.36, "B2GP-PLYP-D3(BJ)": 10.22, "CCSD(T)": 10.31}, {"member": "e⁻ + Ta(NEt2) → Ta⁺ + NEt2 + 2 e⁻", "note": "In the reference determinant of B2GP-PLYP-D3(BJ), Ta(NEt2) is a mixture of spins (⟨S²⟩ is 2.19, against 2.00 for a pure triplet), which makes B2GP-PLYP-D3(BJ) less sure. One determinant may give only part of the spin–orbit lowering of the free Ta⁺, so thresholds that produce it may be too high.", "ωB97M-V": 11.07, "PBE0-D3(BJ)": 10.92, "r²SCAN-D4": 10.9, "B2GP-PLYP-D3(BJ)": 11.21, "CCSD(T)": 11.17}, {"member": "e⁻ + Cu(NEt2) → Cu⁺ + NEt2 + 2 e⁻", "ωB97M-V": 9.67, "PBE0-D3(BJ)": 9.79, "r²SCAN-D4": 10.28, "B2GP-PLYP-D3(BJ)": 9.86, "CCSD(T)": 9.99}, {"member": "e⁻ + Zn(NEt2) → Zn⁺ + NEt2 + 2 e⁻", "ωB97M-V": 9.82, "PBE0-D3(BJ)": 9.72, "r²SCAN-D4": 9.94, "B2GP-PLYP-D3(BJ)": 9.78, "CCSD(T)": 10.02}, {"member": "e⁻ + Al(NEt2) → Al⁺ + NEt2 + 2 e⁻", "ωB97M-V": 9.39, "PBE0-D3(BJ)": 9.64, "r²SCAN-D4": 9.64, "B2GP-PLYP-D3(BJ)": 9.59, "CCSD(T)": 9.7}, {"member": "e⁻ + Ga(NEt2) → Ga⁺ + NEt2 + 2 e⁻", "ωB97M-V": 8.95, "PBE0-D3(BJ)": 9.02, "r²SCAN-D4": 9.13, "B2GP-PLYP-D3(BJ)": 9.14, "CCSD(T)": 9.15}, {"member": "e⁻ + Si(NEt2) → Si⁺ + NEt2 + 2 e⁻", "ωB97M-V": 11.77, "PBE0-D3(BJ)": 12.0, "r²SCAN-D4": 12.03, "B2GP-PLYP-D3(BJ)": 11.89, "CCSD(T)": 12.02}], "agreement": {"margin": 0.05, "all methods": {"on_each_member's_sign": {"agree": 10, "disagree": 0}, "on_each_pair's_order": {"agree": 38, "disagree": 5, "too_close_to_tell": 2}}, "PBE0-D3(BJ) against ωB97M-V": {"on_each_member's_sign": {"agree": 10, "disagree": 0}, "on_each_pair's_order": {"agree": 41, "disagree": 2, "too_close_to_tell": 2}, "mean_difference": 0.098, "mean_absolute_difference_as_percent_of_the_mean_size": 1.8, "mean_absolute_difference_in_changes_between_members_as_percent_of_their_mean_size": 21.5}, "r²SCAN-D4 against ωB97M-V": {"on_each_member's_sign": {"agree": 10, "disagree": 0}, "on_each_pair's_order": {"agree": 38, "disagree": 4, "too_close_to_tell": 3}, "mean_difference": 0.193, "mean_absolute_difference_as_percent_of_the_mean_size": 2.7, "mean_absolute_difference_in_changes_between_members_as_percent_of_their_mean_size": 31.8}, "B2GP-PLYP-D3(BJ) against ωB97M-V": {"on_each_member's_sign": {"agree": 10, "disagree": 0}, "on_each_pair's_order": {"agree": 41, "disagree": 2, "too_close_to_tell": 2}, "mean_difference": 0.177, "mean_absolute_difference_as_percent_of_the_mean_size": 1.8, "mean_absolute_difference_in_changes_between_members_as_percent_of_their_mean_size": 12.9}, "CCSD(T) against ωB97M-V": {"on_each_member's_sign": {"agree": 10, "disagree": 0}, "on_each_pair's_order": {"agree": 41, "disagree": 2, "too_close_to_tell": 2}, "mean_difference": 0.293, "mean_absolute_difference_as_percent_of_the_mean_size": 2.9, "mean_absolute_difference_in_changes_between_members_as_percent_of_their_mean_size": 18.9}}}, {"quantity": "the threshold at 0 K of dissociative attachment, with the electron on what remains, in eV", "methods_and_checks": ["A threshold is the least energy that an electron has to bring for the parts at rest, with no barrier or resonance calculated, and a negative one means that the step gives out energy. Single points in PySCF, in a triple-zeta basis with diffuse functions (quadruple zeta for CCSD(T)), on ωB97X-D3(BJ) structures, with a shared spin–orbit shift and, unless the value is vertical, zero-point energy. A member may never have been made. Each ion has the lowest form that any start reached. Other isomers weren't searched for, and may lie lower. Thresholds of attachment aren't checked against measurements."], "members": [{"member": "e⁻ + Ti(NEt2) → Ti⁻ + NEt2", "note": "ωB97M-V is 0.35 eV from CCSD(T) for this value, so the main value is unsure. The doublet of Ti(NEt2) lies too close to its quartet to be sure of its spin. Its own record has more doubts.", "ωB97M-V": 2.6, "PBE0-D3(BJ)": 2.7, "r²SCAN-D4": 2.65, "B2GP-PLYP-D3(BJ)": 2.84, "CCSD(T)": 2.95}, {"member": "e⁻ + Zr(NEt2) → Zr⁻ + NEt2", "note": "The methods disagree on the spin of Zr(NEt2): the quartet is lower in PBE0-D3(BJ) and r²SCAN-D4, by up to 0.11 eV. The relaxed Zr(NEt2) is taken as the doublet in every method. One determinant may give only part of the spin–orbit lowering of the free Zr⁻, so thresholds that produce it may be too high.", "ωB97M-V": 3.08, "PBE0-D3(BJ)": 2.85, "r²SCAN-D4": 2.69, "B2GP-PLYP-D3(BJ)": 3.31, "CCSD(T)": 3.29}, {"member": "e⁻ + Nb(NEt2) → Nb⁻ + NEt2", "note": "One determinant may give only part of the spin–orbit lowering of the free Nb⁻, so thresholds that produce it may be too high.", "ωB97M-V": 2.59, "PBE0-D3(BJ)": 2.84, "r²SCAN-D4": 2.82, "B2GP-PLYP-D3(BJ)": 2.88, "CCSD(T)": 2.7}, {"member": "e⁻ + Ta(NEt2) → Ta⁻ + NEt2", "note": "In the reference determinant of B2GP-PLYP-D3(BJ), Ta(NEt2) is a mixture of spins (⟨S²⟩ is 2.19, against 2.00 for a pure triplet), which makes B2GP-PLYP-D3(BJ) less sure. One determinant may give only part of the spin–orbit lowering of the free Ta⁻, so thresholds that produce it may be too high.", "ωB97M-V": 3.58, "PBE0-D3(BJ)": 3.38, "r²SCAN-D4": 3.43, "B2GP-PLYP-D3(BJ)": 3.8, "CCSD(T)": 3.55}, {"member": "e⁻ + Cu(NEt2) → Cu⁻ + NEt2", "ωB97M-V": 0.88, "PBE0-D3(BJ)": 0.71, "r²SCAN-D4": 0.76, "B2GP-PLYP-D3(BJ)": 0.97, "CCSD(T)": 1.01}, {"member": "e⁻ + Al(NEt2) → Al⁻ + NEt2", "ωB97M-V": 3.42, "PBE0-D3(BJ)": 3.05, "r²SCAN-D4": 2.89, "B2GP-PLYP-D3(BJ)": 3.41, "CCSD(T)": 3.3}, {"member": "e⁻ + Ga(NEt2) → Ga⁻ + NEt2", "note": "One determinant may give only part of the spin–orbit lowering of the free Ga⁻, so thresholds that produce it may be too high.", "ωB97M-V": 2.86, "PBE0-D3(BJ)": 2.65, "r²SCAN-D4": 2.55, "B2GP-PLYP-D3(BJ)": 3.02, "CCSD(T)": 2.92}, {"member": "e⁻ + Si(NEt2) → Si⁻ + NEt2", "ωB97M-V": 2.6, "PBE0-D3(BJ)": 2.37, "r²SCAN-D4": 2.21, "B2GP-PLYP-D3(BJ)": 2.64, "CCSD(T)": 2.5}], "agreement": {"margin": 0.05, "all methods": {"on_each_member's_sign": {"agree": 8, "disagree": 0}, "on_each_pair's_order": {"agree": 20, "disagree": 4, "too_close_to_tell": 4}}, "PBE0-D3(BJ) against ωB97M-V": {"on_each_member's_sign": {"agree": 8, "disagree": 0}, "on_each_pair's_order": {"agree": 22, "disagree": 1, "too_close_to_tell": 5}, "mean_difference": -0.133, "mean_absolute_difference_as_percent_of_the_mean_size": 8.1, "mean_absolute_difference_in_changes_between_members_as_percent_of_their_mean_size": 25.0}, "r²SCAN-D4 against ωB97M-V": {"on_each_member's_sign": {"agree": 8, "disagree": 0}, "on_each_pair's_order": {"agree": 21, "disagree": 3, "too_close_to_tell": 4}, "mean_difference": -0.201, "mean_absolute_difference_as_percent_of_the_mean_size": 10.0, "mean_absolute_difference_in_changes_between_members_as_percent_of_their_mean_size": 34.3}, "B2GP-PLYP-D3(BJ) against ωB97M-V": {"on_each_member's_sign": {"agree": 8, "disagree": 0}, "on_each_pair's_order": {"agree": 25, "disagree": 0, "too_close_to_tell": 3}, "mean_difference": 0.157, "mean_absolute_difference_as_percent_of_the_mean_size": 5.9, "mean_absolute_difference_in_changes_between_members_as_percent_of_their_mean_size": 14.5}, "CCSD(T) against ωB97M-V": {"on_each_member's_sign": {"agree": 8, "disagree": 0}, "on_each_pair's_order": {"agree": 23, "disagree": 0, "too_close_to_tell": 5}, "mean_difference": 0.0762, "mean_absolute_difference_as_percent_of_the_mean_size": 5.1, "mean_absolute_difference_in_changes_between_members_as_percent_of_their_mean_size": 21.7}}}]}